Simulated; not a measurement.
{"subject": "4H-SiC with B on 0.781% of the Si sites (3.8×10²⁰ cm⁻³)", "series": ["Dopants on 0.781% of the Si sites of 4H-SiC (3.8×10²⁰ cm⁻³)", "B on Si in 4H-SiC"], "host": {"name": "4H-SiC", "space_group": "P6_3mc", "conventional_vectors_ang": {"a": [1.539, -2.665, 0.0], "b": [-3.078, 0.0, 0.0], "c": [0.0, 0.0, -10.077]}, "about": "Its lattice was relaxed beforehand in our DFT code, with r²SCAN.", "conduction_edge_at": "M", "valence_edge_at": "Γ"}, "cell": {"about": "One neutral dopant in a periodic cell with the undoped lattice, so the dopants form an ordered array, all of them substitutional, with no pairs, clusters or compensating defects. It doesn't show whether so much can be dissolved, or how much of it would be active in a real sample. In particular, one neutral dopant can't form a negative DX centre by taking another's electron.", "formula": "Si127C128B", "nearest_dopants_apart_ang": 12.3, "vectors_ang": [[12.311, 0.0, 0.0], [-6.156, 10.662, 0.0], [0.0, 0.0, 20.154]]}, "structure": {"method": "r²SCAN in VASP 6.6.1 (our patched build), on a k-mesh of 3×3×3, through Γ, with our own optimiser. PBEsol first relaxed 12 starts with no symmetry in a cell of 72 atoms: the dopant on each of the 2 distinct sites, and on the best one or two, with its neighbours moved out or in, with a bond broken in either of two ways, and shaken. r²SCAN then relaxed the lowest few there, each with the symmetry that it nearly had, and the best once more with no symmetry and a bond stretched. The lowest, and up to three others that might be lower at this concentration, were then relaxed in this cell. A form with less symmetry is taken only if it's lower by about 0.03 eV. In r²SCAN, a dopant whose valence differs from the replaced atom's began with a moment, and unless one is given lost it, or was lower without it. A hybrid's own relaxation, which wasn't run, might trap a carrier that this leaves free.", "site": "Si 2b, beside 4 C (hexagonal)", "point_group": "3m", "keeps_the_site's_symmetry": true, "dopant's_move_ang": 0.01, "bonds_ang": ["C 1.760", "C 1.773", "C 1.773", "C 1.773"], "the_replaced_atom's_bonds_ang": ["C 1.886", "C 1.886", "C 1.886", "C 1.895"], "atoms_near_the_dopant_ang": ["B 0.000 0.000 0.000", "C 0.000 0.000 1.760", "C 1.443 0.833 -0.604", "C -1.443 0.833 -0.604", "C 0.000 -1.667 -0.604", "Si 1.513 0.874 2.468", "Si -1.513 0.874 2.468", "Si 0.000 -1.747 2.468", "Si -1.516 2.627 -0.013", "Si 1.517 -2.627 -0.013", "Si 3.033 0.000 -0.013", "Si 1.516 2.627 -0.013", "Si -3.033 0.000 -0.013", "Si -1.517 -2.627 -0.013", "Si 1.517 0.876 -2.488", "Si 0.000 -1.752 -2.488", "Si -1.517 0.876 -2.488", "C -1.537 2.666 1.880", "C 1.541 -2.664 1.880", "C 3.077 -0.002 1.880", "C 1.537 2.666 1.880", "C -3.078 -0.002 1.880", "C -1.541 -2.664 1.880", "C 0.000 3.554 -0.646", "C 3.078 -1.777 -0.646", "C -3.078 -1.777 -0.646", "C 1.538 -0.888 -3.155", "C 0.000 1.776 -3.155", "C -1.538 -0.888 -3.155"], "other_forms": [{"energy_over_it_eV": 0.03, "site": "Si 2a, beside 4 C (quasi-cubic)", "point_group": "3m", "keeps_the_site's_symmetry": true, "dopant's_move_ang": 0.03, "bonds_ang": ["C 1.743", "C 1.772", "C 1.772", "C 1.772"]}], "notes": ["Another site or form lies close, and the other methods might prefer it."]}, "lattice_strain": {"method": "r²SCAN in VASP 6.6.1 (our patched build): the doped cell's stress, less the undoped cell's and corrected for the plane waves' cutoff and the forces left on its atoms, over the host's stiffness. This is the strain that would free the cell, to first order, averaged over the dopant's orientations. It includes the free carriers' own effect. The bands below are at the undoped lattice, and the gap's further change is the undoped host's under this strain, in r²SCAN.", "known_error": "Against measured lattices, for 17 dopants in Si, Ge, diamond, GaAs, GaSb and two oxides, the median error in the strain over the dopants' density was 0.25 Å³, or 9%, with every sign right, which passed our check. In those oxides, Nb's in SrTiO₃ was 1% too large, and Sn's in In₂O₃ 37% too small. It has no layered host.", "mean_linear_strain_percent": -0.079, "by_axis_percent": {"across c": -0.092, "along c": -0.053}, "linear_strain_over_the_dopants'_density_ang3": -2.09, "gap's_further_change_eV": -0.001}, "bands": {"method": "Each method is a self-consistent run in VASP 6.6.1 (our patched build) on the structure above, with a Gaussian smearing of 0.08 eV and no spin–orbit coupling. Our own script unfolds its orbitals by projecting them on the host's Bloch states. A doped cell's band edge is where most of the weight of the host's edge state has gone, so the dopant's own states may lie in the gap beyond it. Where the dopant splits degenerate states, an edge or valley is the mean of those that fold onto one k-point of the cell. Changes are from the same cell with no dopant, and an edge's own shift is against the mean potential at the cores of the host's atoms beyond the dopant's neighbours. A share on an atom is that of the weight within all the atoms' spheres. Carriers count as free where over half of their orbital (or 35%, if that gives a whole number of them) lies on the host's few states nearest the edge, or nearly all on its nearest dozen, and the edge itself holds some. Two filled orbitals that share one such state evenly count as one. The plane waves reach 430 eV, with the PAW files B_GW, C_GW and Si_GW. The undoped host's Fermi surface for that many carriers comes from fine k-meshes of its primitive cell, in the same method, at 0 K, and gives the rigid bands' values. The unfolded band's shift and slope at 2 pairs of k-points then give the values with the dopant, and those with the same carriers in a uniform background in its place. Those points lie away from the array's Bragg planes, on HSE06's surface for the nearest of 0.5, 1, 2 or 3 carriers in the cell. An ordered array also slows an orbital just by mixing in the host's states that it folds nearby, as a random alloy wouldn't. So the slope is divided by that which the same mixture of up to 14 of the nearest would have in the rigid bands. The Fermi level and the edges keep the array's repulsion between those states, except among nearly level ones, whose mean is taken. The optical mass is ne²/ε₀ωp², with ωp unscreened, so a measured plasma edge lies lower by about √ε∞. It has no enhancement by phonons. None of these functionals has the carriers' dynamical screening, which narrows a real doped crystal's gap, and only the hybrid has part of their exchange. The array folds host states near the valence edge onto each other, and the dopant's self-consistent potential mixes them. The scattering potential is the root-mean-square matrix element between those that first become nearly level, about 0.06 eV from the edge and 0.31 Å⁻¹ apart, times the cell's volume. Where a second band is nearly level at the same wavevector, the mean includes the element with it too, which may be zero by symmetry. In the Born approximation the rate of scattering between them goes as its square. It isn't a mobility, and says nothing of scattering between other states. It's left out where the dopant mixes them strongly with further levels.", "known_error": "The masses missed our check against measured plasma energies: for 10 pairs of host and dopant, HSE06's median error was 32%, and the meta-GGAs' 19 to 34%. In HSE06, Mo in In₂O₃ got no mass, and counts as a miss. P in Ge was within 1%, Sn in In₂O₃ about 10% too light, C in GaAs 45% too heavy, and Nb in SrTiO₃ 65% too light. Two labs' masses for Al in ZnO themselves differ by a factor of 1.8. The rise of the absorption edge, or of the Fermi level over the valence edge, missed our check: for 10 donors in oxides and GaN, HSE06's was always above the measured one, by a median of 0.24 eV, or 82%, and the meta-GGAs' by 0.23 to 0.29 eV. It had the right order in 39 of the 41 pairs of one lab's samples that differ by over 0.05 eV. The gap's narrowing by carriers missed our check: for Si in β-Ga₂O₃ and Zn in GaAs, HSE06 gave only about 12% of that inferred from measurements, and the meta-GGAs about 5%. In our tests on F in ZnO and Al in Si, a cutoff of 620 eV with finer grids moved the meta-GGAs' change of gap, Fermi level and mass by at most 1%. For Al in 54 atoms of Si, a finer k-mesh moved HSE06's by 3%, 1% and under 1%. The array's shape matters. For 147 dopants in two shapes of cell, scaled to one concentration, r²SCAN's change of gap differed by a median of 0.012 eV (28% of it), and for one in ten by over 0.04 eV, or more than its own size. Between two shapes of cell, for 120 donors and acceptors in r²SCAN, the dopant's effect on the Fermi level differed by a median of 0.006 eV (2% of its depth), and for one in ten by over 0.04 eV (9%). Its effect on the mass differed by under 4% of the mass for nine in ten.", "r²SCAN, a meta-GGA": {"k_mesh": "3×3×3, through Γ", "spin": "It was run without spin.", "outcome": "Each dopant gives 1 free hole to the host's valence band, or 3.8×10²⁰ cm⁻³.", "undoped_gap_eV": 2.605, "gap_change_eV": -0.054, "conduction_edge": {"shift_eV": 0.026, "weight_kept_percent": 99, "on_the_dopant_percent": 0.1}, "valence_edge": {"shift_eV": 0.08, "weight_kept_percent": 83, "on_the_dopant_percent": 1.1, "split_between": [{"shift_eV": -0.151, "weight_percent": 15}, {"shift_eV": 0.08, "weight_percent": 83}]}, "free_holes": {"with_the_dopant": {"fermi_level_below_the_valence_edge_eV": 0.077, "fermi_level_below_the_conduction_edge_eV": 2.628, "optical_mass_in_electron_masses": 1.16, "unscreened_plasma_energy_eV": 0.67}, "undoped_in_a_uniform_background": {"gap_change_eV": 0.01, "fermi_level_below_the_valence_edge_eV": 0.085, "optical_mass_in_electron_masses": 1.18, "unscreened_plasma_energy_eV": 0.664}, "undoped_with_rigid_bands": {"fermi_level_below_the_valence_edge_eV": 0.085, "optical_mass_in_electron_masses": 1.18, "optical_mass_by_axis": {"across c": 1.17, "along c": 1.21}, "unscreened_plasma_energy_eV": 0.664, "states_at_the_fermi_level_per_eV_cm3": 6.7e+21}, "rigid_bands'_change_with_spin_orbit_coupling": {"fermi_level's_depth_eV": 0.004, "optical_mass_percent": 1}}, "band_at_the_fermi_surface": {"slope_over_the_undoped_band's": 1.02, "at_each_pair_of_k_points": [1.01, 1.02], "with_only_the_seven_nearest_put_down_to_the_array": 1.02, "with_the_array's_own_slowing": 0.81, "weight_kept_percent": 73, "on_the_dopant_percent": 1.3, "mostly_in_its_shell": "p", "on_the_replaced_atom_when_undoped_percent": 0.2}}, "TASK, a meta-GGA made for band gaps": {"k_mesh": "3×3×3, through Γ", "spin": "It was run without spin.", "outcome": "Each dopant gives 1 free hole to the host's valence band, or 3.8×10²⁰ cm⁻³.", "undoped_gap_eV": 2.955, "gap_change_eV": -0.059, "conduction_edge": {"shift_eV": 0.027, "weight_kept_percent": 99, "on_the_dopant_percent": 0.1}, "valence_edge": {"shift_eV": 0.086, "weight_kept_percent": 83, "on_the_dopant_percent": 1.0, "split_between": [{"shift_eV": -0.158, "weight_percent": 15}, {"shift_eV": 0.086, "weight_percent": 83}]}, "free_holes": {"with_the_dopant": {"fermi_level_below_the_valence_edge_eV": 0.078, "fermi_level_below_the_conduction_edge_eV": 2.974, "optical_mass_in_electron_masses": 1.11, "unscreened_plasma_energy_eV": 0.686}, "undoped_in_a_uniform_background": {"gap_change_eV": 0.01, "fermi_level_below_the_valence_edge_eV": 0.087, "optical_mass_in_electron_masses": 1.13, "unscreened_plasma_energy_eV": 0.679}, "undoped_with_rigid_bands": {"fermi_level_below_the_valence_edge_eV": 0.087, "optical_mass_in_electron_masses": 1.13, "optical_mass_by_axis": {"across c": 1.13, "along c": 1.12}, "unscreened_plasma_energy_eV": 0.679, "states_at_the_fermi_level_per_eV_cm3": 6.5e+21}}, "band_at_the_fermi_surface": {"slope_over_the_undoped_band's": 1.02, "at_each_pair_of_k_points": [1.01, 1.02], "with_only_the_seven_nearest_put_down_to_the_array": 1.02, "with_the_array's_own_slowing": 0.81, "weight_kept_percent": 73, "on_the_dopant_percent": 1.3, "mostly_in_its_shell": "p", "on_the_replaced_atom_when_undoped_percent": 0.2}}, "LAK, a meta-GGA made for gaps and bonding": {"k_mesh": "3×3×3, through Γ", "spin": "It was run without spin.", "outcome": "Each dopant gives 1 free hole to the host's valence band, or 3.8×10²⁰ cm⁻³.", "undoped_gap_eV": 3.008, "gap_change_eV": -0.059, "conduction_edge": {"shift_eV": 0.026, "weight_kept_percent": 99, "on_the_dopant_percent": 0.1}, "valence_edge": {"shift_eV": 0.084, "weight_kept_percent": 83, "on_the_dopant_percent": 1.2, "split_between": [{"shift_eV": -0.153, "weight_percent": 16}, {"shift_eV": 0.084, "weight_percent": 83}]}, "free_holes": {"with_the_dopant": {"fermi_level_below_the_valence_edge_eV": 0.078, "fermi_level_below_the_conduction_edge_eV": 3.028, "optical_mass_in_electron_masses": 1.15, "unscreened_plasma_energy_eV": 0.674}, "undoped_in_a_uniform_background": {"gap_change_eV": 0.01, "fermi_level_below_the_valence_edge_eV": 0.087, "optical_mass_in_electron_masses": 1.17, "unscreened_plasma_energy_eV": 0.667}, "undoped_with_rigid_bands": {"fermi_level_below_the_valence_edge_eV": 0.087, "optical_mass_in_electron_masses": 1.17, "optical_mass_by_axis": {"across c": 1.17, "along c": 1.18}, "unscreened_plasma_energy_eV": 0.668, "states_at_the_fermi_level_per_eV_cm3": 6.7e+21}}, "band_at_the_fermi_surface": {"slope_over_the_undoped_band's": 1.02, "at_each_pair_of_k_points": [1.01, 1.02], "with_only_the_seven_nearest_put_down_to_the_array": 1.02, "with_the_array's_own_slowing": 0.8, "weight_kept_percent": 72, "on_the_dopant_percent": 1.4, "mostly_in_its_shell": "p", "on_the_replaced_atom_when_undoped_percent": 0.2}}, "no_result": {"HSE06": "It wasn't run in this cell."}}, "run_times": ["PBEsol relaxation of a doped cell in VASP, 12 runs (72 atoms): 201 to 566 s each on 8 vCPUs (AMD EPYC, Intel Xeon).", "r²SCAN relaxation of a doped cell in VASP, 5 runs (72 to 256 atoms): 752 to 8,623 s each on 32 vCPUs (AMD EPYC).", "r²SCAN bands of the doped cell in VASP (256 atoms): 3,511 s on 32 vCPUs (AMD EPYC).", "r²SCAN bands of the undoped cell in VASP (256 atoms): 3,751 s on 32 vCPUs (AMD EPYC).", "r²SCAN bands of the undoped cell with carriers in a uniform background in VASP (256 atoms): 3,068 s on 32 vCPUs (AMD EPYC).", "TASK bands of the doped cell in VASP (256 atoms): 2,903 s on 32 vCPUs (AMD EPYC).", "TASK bands of the undoped cell in VASP (256 atoms): 2,462 s on 32 vCPUs (AMD EPYC).", "TASK bands of the undoped cell with carriers in a uniform background in VASP (256 atoms): 2,646 s on 32 vCPUs (AMD EPYC).", "LAK bands of the doped cell in VASP (256 atoms): 3,387 s on 32 vCPUs (AMD EPYC).", "LAK bands of the undoped cell in VASP (256 atoms): 3,031 s on 32 vCPUs (AMD EPYC).", "LAK bands of the undoped cell with carriers in a uniform background in VASP (256 atoms): 3,905 s on 32 vCPUs (Intel Xeon).", "r²SCAN stress of the doped cell in VASP (256 atoms): 6,846 s on 32 vCPUs (Intel Xeon).", "r²SCAN stress of the undoped cell in VASP (256 atoms): 3,316 s on 32 vCPUs (AMD EPYC)."]}